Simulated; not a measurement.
{"material": "amorphous SiO₂/largely crystalline HfO₂ with an oxide layer of 50% P and 50% U", "family": "dipole layers between amorphous silica and largely crystalline hafnia", "design": {"dopant": "U", "codopant": "P", "share": 50}, "added_cations_1e14_per_cm2": {"P": 3.63, "U": 3.63}, "method": "Learned potentials made this structure. NEP89 quenched the two films, and PET-MAD relaxed them, and then, with every mass set to 25 u, melted the middle of the stack at 5000 K, held it at 3200 K for 4.5 ps, cooled it to 1400 K in 9 ps and then to 100 K, and relaxed it. r²SCAN at 500 eV (PAW, Γ point, dipole correction) then relaxed it for up to 12 steps, towards 0.12 eV/Å. Atoms tagged 0 stayed where the potentials put them, and those tagged 2 moved as one body. The undoped stacks' and crystalline oxides' values were calculated beforehand in the DFT code, with the same PAW files. A threshold shift is the vacuum step of a blank, which is the same stack with a layer of HfO₂, less this stack's. In trials with P alone, no chain of bonds joined the silica to the hafnia in 3 of 16 cells. The shift of such a cell is that of two separate faces with the oxide between them, and not of a bonded gate stack.", "check_against_measurements": "This method missed its check: for six elements, differences between mean shifts were 0.32 V off, where 0.25 was allowed and predicting no change gives 0.44. That supports a large change's direction, and not its size. The other quantities are unchecked. No measured shift was compared for P. No measured shift was compared for U.", "limits": "There is no silicon channel, gate metal or fixed charge, and the layer was put at the interface by hand. The potentials have no explicit long-range electrostatics. PET-MAD's energies favour large dipoles more than r²SCAN's do, so it probably exaggerates differences between layers. The slab's free faces can set its gap. The melt's height is fixed by an assumed volume for each oxide, which the added thickness mostly repeats.", "note": "This is one small glass. Its step scatters from glass to glass by 0.6 to 1.2 V, depending on the layer, so only the mean of many is a prediction. A state's shares are as the DFT code divides it among the atoms, and another division would give other shares.", "zero_of_the_shifts": "The blank only adds HfO₂ to HfO₂, which should shift nothing, yet its vacuum step lies 0.26 ± 0.05 V from that of the stack with no layer, for an unknown cause. So the zero of these shifts is unsure by about that much, and those from the blank were mostly more negative than the measured ones.", "threshold_shift_of_all_cells_V": {"mean": -0.467, "standard_error": 0.073, "cells": 119, "mean_from_the_stack_with_no_layer": -0.19}, "r2SCAN": {"vacuum_step_hafnia_less_silica_eV": -0.903, "slab_gap_eV": 1.205, "highest_filled_state_shares": {"O": 0.96, "Si": 0.0, "Hf": 0.04, "U": 0.0, "P": 0.0}, "lowest_empty_state_shares": {"O": 0.13, "Si": 0.0, "Hf": 0.0, "U": 0.87, "P": 0.0}, "threshold_shift_V": -0.462, "largest_force_left_eV_per_angstrom": 0.143, "dopants": {"P": {"effective_coordination_number": 3.97, "oxygen_bond_angstrom": 1.539, "share_of_its_oxygens_on_Si": 0.12, "share_of_its_oxygens_on_Hf": 0.75}, "U": {"effective_coordination_number": 3.21, "oxygen_bond_angstrom": 1.926, "share_of_its_oxygens_on_Si": 0.18, "share_of_its_oxygens_on_Hf": 0.35}}, "Si_O_Si_bridges": 43, "oxygens_on_one_Si": 10, "O_O_bonds": 0}, "structure_from_the_learned_potentials": {"cell_angstrom": [10.5, 10.5, 31.0], "elements": "O O O O O Si Si O Si Si Si Si O O O O O O Si O O O Si O Si Si O Si Si O O O O O O Si O O O O Si O O O O Si Si Si O O O Si Si Si O O O O O O O Si O O O Si O O Si Si O O Hf O O O Hf Hf O O O O Hf O O Hf O O Hf O Hf O O O Hf O O O O O Hf Hf O O O O O O O Hf O O O O O O O Hf Hf Hf Hf O O O O O Hf O O Hf Hf O O Hf Hf O O Hf Hf O Hf Hf O O U O O O O O O U O O U O O O O O O P P O O O O O O O O P P U", "tags": "000111011101001011000011101100111010001100010100101011000010011110001111122112112121112111222211122221122222211211121122211122222212112112111221111111111111111111111111111111", "positions_angstrom": [[0.65, 7.372, 8.901], [7.923, 1.244, 9.13], [8.606, 9.774, 6.117], [7.944, 4.072, 15.056], [3.068, 9.458, 9.982], [8.202, 6.436, 10.143], [7.054, 9.508, 6.56], [7.126, 5.966, 11.256], [8.187, 2.812, 9.477], [6.216, 4.626, 11.139], [3.577, 5.791, 7.492], [4.755, 6.87, 16.199], [9.646, 9.429, 8.425], [1.666, 3.479, 5.565], [8.929, 7.849, 10.405], [0.365, 2.667, 7.663], [1.049, 4.191, 11.421], [4.854, 5.028, 10.401], [6.63, 6.561, 7.295], [2.725, 1.775, 7.187], [2.504, 6.864, 6.893], [7.392, 6.573, 8.74], [3.476, 0.535, 12.792], [2.192, 0.66, 11.788], [5.497, 2.834, 13.533], [6.426, 0.661, 8.867], [5.527, 10.498, 10.115], [9.926, 4.131, 11.236], [10.016, 9.482, 6.857], [9.395, 3.806, 5.792], [9.521, 2.798, 10.395], [9.37, 5.307, 10.241], [4.653, 7.644, 10.34], [0.58, 0.2, 6.674], [8.49, 1.45, 16.649], [1.262, 1.297, 7.676], [8.175, 3.65, 8.105], [7.003, 2.709, 5.866], [6.945, 3.425, 10.328], [5.856, 4.08, 12.582], [0.353, 3.848, 6.516], [1.536, 0.612, 9.105], [5.041, 6.431, 7.584], [4.346, 1.887, 12.851], [3.737, 4.37, 6.746], [2.312, 5.95, 15.055], [5.783, 1.675, 6.175], [3.136, 2.977, 6.181], [9.235, 4.098, 12.725], [4.432, 2.27, 5.448], [4.316, 9.727, 12.256], [7.929, 3.869, 6.519], [3.764, 6.196, 10.223], [1.795, 10.31, 10.452], [6.676, 9.743, 8.133], [6.801, 7.912, 6.39], [5.627, 1.62, 7.81], [6.175, 0.134, 5.733], [5.025, 3.581, 14.868], [0.434, 5.36, 7.133], [0.163, 8.031, 6.44], [10.192, 8.49, 9.63], [0.525, 9.348, 10.72], [9.629, 1.194, 13.699], [3.707, 6.798, 14.972], [0.928, 6.899, 7.346], [2.892, 5.455, 8.923], [7.207, 5.324, 6.408], [4.512, 9.284, 10.655], [1.624, 5.456, 12.275], [2.698, 6.3, 11.429], [2.3, 5.024, 13.707], [1.527, 0.243, 21.28], [1.551, 0.044, 23.539], [10.295, 8.149, 25.549], [0.269, 9.634, 17.71], [3.663, 2.34, 20.113], [3.298, 1.46, 24.022], [2.869, 9.196, 21.678], [10.486, 6.671, 21.91], [6.8, 0.091, 25.494], [4.952, 6.044, 19.714], [10.296, 6.709, 24.026], [0.903, 6.737, 15.169], [5.719, 3.346, 20.468], [8.859, 5.649, 21.347], [5.047, 7.824, 23.735], [6.649, 1.163, 21.965], [1.808, 7.566, 21.2], [0.462, 9.102, 20.628], [5.048, 9.297, 25.124], [8.559, 5.295, 23.54], [3.298, 0.091, 25.495], [8.544, 7.821, 23.738], [4.954, 3.312, 16.795], [3.498, 3.75, 21.48], [6.585, 3.237, 18.122], [6.794, 8.15, 25.552], [5.047, 2.575, 23.732], [6.799, 5.34, 25.494], [5.048, 4.046, 25.123], [3.382, 5.877, 18.498], [5.743, 1.472, 16.478], [10.3, 5.34, 25.499], [3.298, 5.342, 25.497], [3.298, 8.151, 25.55], [8.559, 0.044, 23.54], [1.55, 5.294, 23.54], [10.3, 0.089, 25.497], [3.67, 9.451, 18.603], [3.975, 7.642, 17.393], [8.548, 2.572, 23.737], [3.399, 6.525, 21.923], [10.208, 4.217, 20.726], [8.584, 7.277, 20.188], [1.547, 7.822, 23.739], [6.923, 9.21, 21.361], [1.272, 3.298, 16.59], [3.296, 6.711, 24.024], [6.795, 6.711, 24.026], [1.548, 9.296, 25.125], [1.821, 5.134, 19.731], [8.04, 9.017, 16.675], [7.816, 1.967, 19.792], [5.052, 0.048, 23.539], [10.3, 2.899, 25.546], [8.548, 9.295, 25.124], [6.796, 2.901, 25.548], [1.551, 2.572, 23.735], [1.55, 4.045, 25.124], [8.287, 0.341, 21.248], [3.3, 2.9, 25.549], [6.759, 6.284, 21.78], [4.808, 5.095, 21.523], [6.797, 1.462, 24.024], [2.532, 7.669, 19.307], [1.545, 2.599, 20.248], [8.551, 4.046, 25.124], [6.524, 7.564, 20.15], [4.938, 5.434, 16.951], [5.028, 10.231, 21.468], [10.299, 1.459, 24.023], [5.049, 5.296, 23.538], [3.382, 1.176, 21.87], [8.731, 2.545, 14.406], [4.861, 8.703, 20.077], [0.026, 3.99, 15.265], [0.406, 3.627, 18.336], [2.367, 5.048, 16.458], [8.454, 10.034, 19.29], [2.881, 0.38, 14.35], [7.133, 0.522, 17.57], [0.026, 6.77, 18.421], [3.089, 10.32, 16.75], [9.843, 8.438, 18.713], [8.491, 6.587, 16.299], [3.639, 3.6, 18.415], [6.828, 1.922, 13.722], [1.083, 1.284, 15.957], [3.153, 2.283, 16.133], [6.969, 7.312, 18.14], [0.87, 3.906, 19.81], [7.008, 3.27, 19.605], [4.972, 0.799, 19.75], [2.479, 0.352, 19.463], [8.457, 7.137, 13.674], [5.718, 9.795, 17.876], [7.796, 4.521, 19.936], [10.157, 1.019, 21.797], [6.183, 7.531, 15.765], [0.295, 6.299, 12.649], [2.555, 0.855, 15.798], [7.444, 7.608, 16.713], [9.577, 5.928, 14.371]]}, "structure_after_r2SCAN": {"cell_angstrom": [10.5, 10.5, 31.0], "elements": "O O O O O Si Si O Si Si Si Si O O O O O O Si O O O Si O Si Si O Si Si O O O O O O Si O O O O Si O O O O Si Si Si O O O Si Si Si O O O O O O O Si O O O Si O O Si Si O O Hf O O O Hf Hf O O O O Hf O O Hf O O Hf O Hf O O O Hf O O O O O Hf Hf O O O O O O O Hf O O O O O O O Hf Hf Hf Hf O O O O O Hf O O Hf Hf O O Hf Hf O O Hf Hf O Hf Hf O O U O O O O O O U O O U O O O O O O P P O O O O O O O O P P U", "tags": "000111011101001011000011101100111010001100010100101011000010011110001111122112112121112111222211122221122222211211121122211122222212112112111221111111111111111111111111111111", "positions_angstrom": [[0.65, 7.372, 8.901], [7.923, 1.244, 9.13], [8.606, 9.774, 6.117], [8.048, 3.873, 15.121], [3.074, 9.392, 9.893], [8.2, 6.419, 10.151], [7.054, 9.508, 6.56], [7.123, 5.953, 11.266], [8.216, 2.8, 9.471], [6.223, 4.616, 11.085], [3.577, 5.791, 7.492], [5.14, 6.346, 16.003], [9.646, 9.429, 8.425], [1.666, 3.479, 5.565], [8.934, 7.83, 10.409], [0.365, 2.667, 7.663], [1.134, 4.177, 11.218], [4.984, 4.999, 10.149], [6.63, 6.561, 7.295], [2.725, 1.775, 7.187], [2.504, 6.864, 6.893], [7.392, 6.573, 8.74], [3.578, 0.378, 12.687], [2.252, 0.552, 11.758], [5.515, 2.748, 13.319], [6.426, 0.661, 8.867], [5.507, 10.49, 10.079], [10.006, 4.082, 11.192], [10.016, 9.482, 6.857], [9.395, 3.806, 5.792], [9.58, 2.773, 10.337], [9.369, 5.29, 10.291], [4.707, 7.603, 10.213], [0.58, 0.2, 6.674], [8.848, 1.132, 16.625], [1.262, 1.297, 7.676], [8.175, 3.65, 8.105], [7.003, 2.709, 5.866], [7.026, 3.393, 10.399], [5.634, 4.116, 12.474], [0.353, 3.848, 6.516], [1.536, 0.612, 9.105], [5.041, 6.431, 7.584], [4.43, 1.732, 12.655], [3.737, 4.37, 6.746], [2.686, 5.373, 14.935], [5.783, 1.675, 6.175], [3.136, 2.977, 6.181], [9.489, 3.963, 12.757], [4.432, 2.27, 5.448], [4.373, 9.558, 12.155], [7.929, 3.869, 6.519], [3.863, 6.149, 10.147], [1.82, 10.254, 10.409], [6.676, 9.743, 8.133], [6.801, 7.912, 6.39], [5.627, 1.62, 7.81], [6.175, 0.134, 5.733], [5.016, 3.265, 14.743], [0.434, 5.36, 7.133], [0.163, 8.031, 6.44], [10.186, 8.481, 9.624], [0.541, 9.317, 10.708], [9.594, 0.982, 13.679], [4.08, 6.198, 14.789], [0.928, 6.899, 7.346], [2.892, 5.455, 8.923], [7.207, 5.324, 6.408], [4.533, 9.218, 10.546], [1.807, 5.289, 12.18], [2.933, 6.172, 11.464], [2.442, 4.591, 13.529], [1.936, -0.309, 21.131], [1.948, -0.471, 23.387], [10.692, 7.634, 25.397], [0.706, 8.926, 17.491], [4.094, 1.908, 20.015], [3.695, 0.946, 23.87], [3.187, 8.638, 21.511], [10.827, 6.195, 21.744], [7.196, -0.424, 25.341], [5.372, 5.633, 19.568], [10.693, 6.194, 23.873], [1.29, 6.196, 15.208], [6.235, 2.996, 20.416], [9.234, 5.165, 21.187], [5.444, 7.309, 23.583], [7.091, 0.684, 21.82], [2.154, 7.015, 21.012], [0.827, 8.59, 20.405], [5.444, 8.782, 24.972], [8.955, 4.78, 23.387], [3.694, -0.424, 25.343], [8.941, 7.306, 23.585], [5.25, 2.875, 16.646], [3.944, 3.264, 21.397], [6.889, 2.695, 18.028], [7.19, 7.635, 25.4], [5.444, 2.06, 23.58], [7.196, 4.825, 25.342], [5.445, 3.532, 24.97], [3.818, 5.393, 18.382], [6.267, 1.208, 16.103], [10.697, 4.825, 25.347], [3.695, 4.827, 25.345], [3.695, 7.636, 25.397], [8.956, -0.471, 23.387], [1.947, 4.779, 23.388], [10.697, -0.426, 25.345], [3.942, 8.886, 18.39], [4.341, 7.129, 17.167], [8.945, 2.058, 23.585], [3.78, 6.036, 21.758], [10.624, 3.723, 20.662], [8.916, 6.794, 19.999], [1.944, 7.307, 23.586], [7.324, 8.74, 21.208], [1.486, 2.823, 16.49], [3.693, 6.197, 23.872], [7.192, 6.196, 23.873], [1.945, 8.782, 24.972], [2.245, 4.659, 19.661], [8.141, 8.88, 16.314], [8.27, 1.562, 19.673], [5.449, -0.467, 23.386], [10.696, 2.385, 25.394], [8.945, 8.78, 24.972], [7.193, 2.386, 25.396], [1.947, 2.057, 23.583], [1.947, 3.531, 24.972], [8.713, -0.125, 21.083], [3.697, 2.385, 25.396], [7.157, 5.807, 21.627], [5.221, 4.653, 21.394], [7.194, 0.948, 23.871], [2.973, 7.157, 19.14], [1.969, 2.122, 20.095], [8.948, 3.531, 24.971], [6.885, 7.146, 20.01], [5.37, 4.961, 16.82], [5.472, 9.841, 21.281], [10.696, 0.944, 23.87], [5.446, 4.782, 23.386], [3.781, 0.66, 21.708], [8.747, 2.334, 14.422], [5.263, 8.358, 19.844], [0.186, 3.604, 15.253], [0.77, 3.206, 18.26], [2.76, 4.423, 16.281], [8.792, 9.598, 19.082], [3.119, 0.123, 14.249], [7.422, 0.235, 17.482], [0.512, 6.281, 18.522], [3.282, 9.727, 16.535], [10.152, 7.908, 18.572], [8.982, 6.563, 16.274], [4.1, 3.206, 18.355], [6.96, 2.011, 13.339], [1.323, 0.837, 15.875], [3.431, 1.747, 16.243], [7.281, 7.18, 17.956], [1.282, 3.441, 19.732], [7.445, 2.851, 19.47], [5.53, 0.528, 19.677], [2.959, -0.151, 19.32], [8.606, 6.552, 13.658], [5.903, 9.596, 17.613], [8.271, 4.116, 19.624], [10.572, 0.501, 21.641], [6.552, 7.039, 15.556], [0.563, 6.204, 12.692], [2.794, 0.396, 15.739], [7.734, 7.433, 16.519], [9.941, 5.647, 14.397]]}, "run_times": ["melt and quench of 2 cells with the learned potential PET-MAD, 64 runs (174 atoms): 2,369 to 5,615 s each on 4 vCPUs (AMD EPYC, Intel Xeon).", "r²SCAN relaxation, 128 runs (174 atoms): 483 to 8,116 s each on 16 vCPUs (AMD EPYC, Intel Xeon).", "HSE06 single point, 4 runs (174 atoms): 619 to 844 s each on 16 vCPUs (AMD EPYC)."]}